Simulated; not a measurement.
{"property": "binding energies and charge levels of a defect pair", "host": "β-Ga₂O₃", "formula": "Ga2O3", "space_group": "C2/m", "defect": "Al on a site of Ga next to an interstitial Li", "symbol": "Al_Ga–Li_i", "method": "The defects' values and the gaps are calculated by DFT, and not measured. The main ones are the hybrid HSE06's, with PBE0's and r²SCAN's beside them where those were obtained. The program is the DFT code, a plane-wave PAW code, at 420 eV, with one mean-value k-point in each supercell. In every functional the cell is held at r²SCAN's lattice, and the host's sites and the distances between them are r²SCAN's. At each charge r²SCAN relaxed many starts in the small cell (sites, bonds made or broken, spins and random moves), and the best of those in the main cell. HSE06 then relaxed the best few at the charges that might be stable, with further starts where a carrier might settle on one atom. PBE0, whose gap is wider, relaxed HSE06's lowest states again. Charged cells have Kumagai and Oba's correction (Phys. Rev. B 89, 195205), by our own code, with the static permittivity. Band edges are the perfect crystal's in the same functional, a hybrid's from a coarse mesh plus r²SCAN's change to a fine one, and they aren't shifted to the measured gap. As a check of the size, r²SCAN's lowest structures were relaxed again in the large cell. There is no spin–orbit coupling, dispersion term or vibrational energy. Each run's spin is collinear and fixed. Open shells with no net spin were tried only on dangling bonds in a covalent crystal, or where some moments had turned over by themselves. Holes on separate anions were mostly tried only with parallel spins, so their net spin is undecided.", "known_error": "Against 60 measured levels of pairs, most of them in Si and none a deep one in an oxide, this method's HSE06 missed by 0.09 eV on average and by at most 0.42, so close levels or spins may be in the wrong order, and 14 of the 60 came out metastable or at or beyond a band's edge. Against 18 measured binding energies HSE06 missed by 0.21 eV on average and by at most 0.74, nearly always binding too strongly. Other functionals' values weren't checked against measurements. Levels in wide-gap oxides and nitrides are probably less sure, since they move with the share of exact exchange. The large cell moved about 95% of r²SCAN's levels and bindings by 0.09 eV or less, though it tends to move a layered host's further. Searching 61 defects again, with three times the random moves, found a lower state in HSE06 for 5 of them, by 0.2 to 0.5 eV, and at 7 of 183 stable charges.", "definitions": "The two parts are nearest neighbours of their kinds of site, and an interstitial lies beside its partner or on an atom beside it. A binding energy is the separate parts' energy less the pair's, so it's positive where they attract. At a fixed charge the parts share it in the cheapest way that their counted states allow, which may leave a hole (h⁺) or an electron (e⁻) to the crystal. At a given Fermi level each has its own stable charge, and electrons come and go at that level. A neutral defect is the lowest of its neutral state and its charged ones with their carriers given to the crystal, at the band's edge or self-trapped. Each charge has the lowest sites, shape and spin that were found for it, so a level may join states on unlike sites. Levels are thermodynamic. Stable charges, structures and unlabelled values are HSE06's. A level at or just beyond an edge is of a localised state, and may lie inside the real gap, above all where HSE06's is too narrow. Another functional's values are for the same charges, from its own valence band, and may lie outside its own gap. They're left out where no such state was obtained in it, or its lowest isn't counted. A state isn't counted if a carrier has over 30% of its weight spread on the far half of the atoms, so shallow, hydrogen-like levels are missing, and such a donor or acceptor shows as charged across the gap. Nor is one in which the host breaks down at an extreme charge, by joining its anions with more holes than the parts bring or by further atoms leaving their sites, though most that have a milder charge's shape do count, as do most pairs with v_O at +2. Such states weren't searched in full. A state's energy is its cell's less the perfect cell's, with its electrons exchanged at the valence band's top and no reservoir for its atoms. Its nearest atoms are in Å from its middle. An atom's moment is the spin in its share of the cell, which can be a neighbour's dangling bond's. A small v is a vacancy.", "band_gap_eV": {"HSE06": 4.18, "PBE0": 4.9, "r2SCAN": 3.03}, "binding_energies": {"at_fixed_charge": [{"reaction": "Al_Ga(0) + Li_i(+1) → Al_Ga–Li_i(+1)", "binding_eV": {"HSE06": 0.0, "PBE0": 0.0, "r2SCAN": 0.0, "r2SCAN_in_the_large_cell": -0.01}}], "by_fermi_level_in_HSE06": [{"fermi_level": "the host's own trapped hole's", "reaction": "Al_Ga(0) + Li_i(+1) → Al_Ga–Li_i(+1)", "binding_eV": {"HSE06": 0.0}}, {"fermi_level": "mid-gap", "reaction": "Al_Ga(0) + Li_i(+1) → Al_Ga–Li_i(+1)", "binding_eV": {"HSE06": 0.0}}, {"fermi_level": "the conduction band's bottom", "reaction": "Al_Ga(0) + Li_i(+1) → Al_Ga–Li_i(+1)", "binding_eV": {"HSE06": 0.0}}], "between_neutral_defects_in_HSE06": {"binding_eV": {"HSE06": 0.0}, "with_their_carriers_in_the_crystal": ["Al_Ga–Li_i(+1)", "Li_i(+1)"]}}, "stable_charges_in_HSE06": [1], "charge_transition_levels": [], "parts_alone": {"Al_Ga": {"stable_charges_in_HSE06": [0], "charge_transition_levels": []}, "Li_i": {"stable_charges_in_HSE06": [1], "charge_transition_levels": []}}, "states": [{"method": "HSE06", "charge": 1, "stable_for_fermi_levels_eV": [0.0, 4.18], "net_spin_μB": 0, "structure": "One Al lies on a 6-fold site of Ga, with 6 O at 1.87 to 1.99 Å. One Li lies between the sites, with 4 O at 1.74 to 2.27 Å and 4 Ga at 2.31 to 2.60 Å. Those two atoms are 3.08 Å apart.", "energy_eV": {"HSE06": 3034.083}, "of_which_Kumagai_Oba_correction_eV": 0.137, "nearest_atoms": ["Al -0.91 0.76 0.98", "Li 0.91 -0.76 -0.98", "O -0.67 -0.71 -0.25", "O 1.96 0.69 -1.39", "O 1.95 -2.23 -1.39", "O -2.75 0.75 0.65", "O -0.57 2.20 -0.18", "O 0.98 0.73 1.57", "O -1.04 2.20 2.34", "O -1.05 -0.72 2.31", "O 0.33 -0.77 -3.17", "Ga 2.41 -0.77 -2.74", "Ga -1.21 -0.76 -2.06", "Ga 2.44 0.79 0.41", "Ga 2.45 -2.32 0.40"], "next_state_found": {"method": "HSE06", "higher_by_eV": {"HSE06": 0.03}, "net_spin_μB": 0, "structure": "One Li lies between the sites, with 4 O at 1.74 to 2.23 Å and 3 Ga at 2.29 to 2.58 Å. One Al lies on a 6-fold site of Ga, with 6 O at 1.88 to 2.03 Å. Those two atoms are 3.62 Å apart."}}], "search": {"charges_tried": [-1, 0, 1], "r2SCAN_relaxations_in_the_small_cell": 216, "r2SCAN_relaxations_in_the_main_cell": 17, "HSE06_relaxations": 4}, "host_crystal": {"lattice": "relaxed in r²SCAN", "primitive_cell_Å": ["0.0000 3.0389 0.0000", "-1.3883 0.0000 5.6397", "6.1273 -1.5195 0.0024"], "atoms_Å": ["Ga 0.7000 0.0000 1.6630", "Ga 4.0390 1.5195 3.9792", "Ga 3.9246 0.0000 1.0480", "Ga 0.8144 1.5195 4.5941", "O 1.1667 0.0000 3.4363", "O 3.5723 1.5195 2.2059", "O 2.0360 0.0000 0.3591", "O 2.7030 1.5195 5.2830", "O 5.0319 0.0000 4.2674", "O -0.2929 1.5195 1.3748"], "static_permittivity_in_r2SCAN_xx_yy_zz": [10.2, 10.4, 12.2], "supercells": {"small": {"atoms": 80, "nearest_image_Å": 9.5}, "main": {"atoms": 170, "nearest_image_Å": 12.6, "matrix": [[-2, -2, -1], [-4, 1, 0], [1, -1, -2]], "k_point": [0.23, -0.188, -0.083]}, "large": {"atoms": 340, "nearest_image_Å": 16.3}}}, "notes_on_the_results": {"notes_with_values_in_HSE06_unless_they_name_another_method": ["In HSE06 the host traps a hole by itself, 0.24 eV from the band's edge, so a further one that a defect holds no more than 0.05 eV deeper isn't counted."]}, "run_times": ["search of many r²SCAN relaxations, four at a time, in the small cell, 6 runs (80 to 81 atoms): 776 to 1,391 s each on 16 vCPUs (AMD EPYC).", "r²SCAN relaxation, in the main cell, 18 runs: 52 to 315 s each on 8 vCPUs (AMD EPYC).", "HSE06 band edges, in the primitive cell (10 atoms): 16 s on 32 vCPUs (AMD EPYC).", "r²SCAN band edges, in the primitive cell, 2 runs (10 atoms): 4 to 44 s each on 32 vCPUs (AMD EPYC).", "HSE06 relaxation, in the main cell, 5 runs: 7 s each on one H100.", "r²SCAN relaxation, in the large cell: 58 s on 32 vCPUs (AMD EPYC).", "r²SCAN relaxation, in the large cell: 7 s on one H100.", "PBE0 relaxation, in the main cell, 2 runs: 6 to 7 s each on one H100.", "PBE0 band edges, in the primitive cell (10 atoms): 13 s on 32 vCPUs (AMD EPYC)."]}